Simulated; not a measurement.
{"material": "Zr₃Au on AlN(000-1)", "family": "contacts to nitride semiconductors", "design": {"semiconductor": "AlN", "face": "(000-1)", "contact": "Zr3Au"}, "name": "Zr₃Au on AlN(000-1)", "semiconductor": "AlN", "semiconductor_face": "(000-1)", "contact": "Zr3Au", "contact_structure": "relaxed from COD 1510331", "contact_space_group": "Pm-3n", "spin": "none, so any magnetic order is left out", "terminating_element": null, "segregated_element": null, "method": "Periodic cells of alternating semiconductor and contact, each with two interfaces and its own orientation of the contact, which takes the strain. The learned potential PET-MAD chose each cell's endings and arrangement. Our DFT code then relaxed all but the semiconductor's middle in r²SCAN (PAW, 480 eV). A barrier joins r²SCAN's Fermi level to the bulk's HSE06 band edges through the electrostatic potential in that middle, with spin–orbit coupling in the valence edge. It is the named face's, and the interface energy is the mean of that face's and the opposite one's. The interface energy is against the bulk semiconductor and the strained contact, whose strain energy is the learned potential's, at the chemical potentials given, which are in the middle of any range that is left free, and against the pure element for any added atoms. That with no reservoir has each cell at the potentials that favour it least, of those that the two crystals allow. A relaxation has settled once its forces are under 0.12 eV/Å and the next step promises under 0.03 eV, or once they are under 0.35 eV/Å and two steps have gained under 0.03 eV.", "check_against_measurements": {"summary": "This method failed its comparison with measurements on such contacts. Against published electron barriers of 13 contacts on GaN and AlN, it was 1.16 eV off (root mean square), though studies of n-type and p-type layers differ by more than that among themselves. Within one study, the difference between two contacts was 1.00 eV off, which is worse than the 0.42 eV of predicting none. AlGaN₂, BN, most compounds and interface energies are unchecked. That comparison came before the search was made to favour stoichiometric faces, and a rerun of most of its cases was still worse than predicting none. The calculated gaps of GaN and AlN are 3.15 and 5.61 eV, against a measured 3.43 (Liu et al., MRS Proceedings) and 6.02 (Physical Review B 82, 075208, 2010). So these values are this method's, and aren't known to be a real contact's.", "properties": {}}, "notes": ["with one cell, the barrier is that of the arrangement found, and another search could give a different one", "on this polar face the barrier is rough, as the potential's slope in the semiconductor's middle is followed in a straight line to the face", "every interface is clean and at 0 K; the search lets the outer 3 to 4 Å of each crystal mix, which for a reactive metal can take up most or all of the contact, as that may be only 11 Å thick", "the search is short and can miss the lowest arrangement, and the barriers have no image lowering or band bending", "the k-mesh is shifted to leave out the zone's centre, so states at a band's very edge aren't sampled; a negative barrier means that the Fermi level lies in the band, and its size is rough", "VASP supplied the band edges' small steps from the k-mesh to the true extrema, and the spin–orbit shift", "in choosing the cells, any more or less N than a stoichiometric face has was priced at whichever end of the semiconductor's range of chemical potentials favours it least", "the search could add or remove outer atoms, so the element that meets the contact needn't be the one that usually ends this face"], "caution": "Some of these results are doubtful; see the notes after them.", "electron_barrier_eV": 1.13, "hole_barrier_eV": 4.48, "hse06_band_gap_eV": 5.61, "interface_energy_J_per_m2": 1.7, "interface_energy_with_no_reservoir_J_per_m2": 1.8, "values_are": "means over the cells", "cells_without_a_result": 0, "barrier_standard_error_eV": 0.27, "barrier_standard_error_is": "from the 0.27 eV by which such a contact's cells usually scatter", "chemical_potentials_against_the_elements_eV": {"Al": -1.63, "N": -1.63, "Zr": -0.26, "Au": -0.77}, "cells": [{"contact_face": "(210)", "contact_strains_percent": [0.9, -2.3], "area_angstrom2": 66.8, "formula": "Al72Au9N72Zr30", "electron_barrier_eV": 1.13, "hole_barrier_eV": 4.48, "interface_energy_J_per_m2": 1.7, "rough_electron_barrier_at_the_opposite_face_eV": 2.79, "k_mesh": [6, 2, 1], "largest_force_eV_per_angstrom": 0.146, "relaxation_settled": false, "thickest_mixed_layer_angstrom": 0.0, "contact_atoms": 39, "contact_atoms_over_3.6_angstrom_from_the_semiconductors": 23, "structure_from_the_learned_potential": {"lattice_angstrom": [[4.659, 2.69, 0.0], [-6.212, 10.759, 0.0], [-1.694, 5.061, 34.88]], "species": ["Zr", "Zr", "Zr", "Au", "Zr", "Zr", "Zr", "Zr", "Au", "Zr", "Zr", "Zr", "Au", "Al", "Al", "Al", "Al", "Al", "Al", "Al", "Al", "N", "N", "N", "N", "N", "N", "N", "N", "Al", "Al", "Al", "Al", "Al", "Al", "Al", "Al", "N", "N", "N", "N", "N", "N", "N", "N", "Al", "Al", "Al", "Al", "Al", "Al", "Al", "Al", "N", "N", "N", "N", "N", "N", "N", "N", "Al", "Al", "Al", "Al", "Al", "Al", "Al", "Al", "N", "N", "N", "N", "N", "N", "N", "N", "Al", "Al", "Al", "Al", "Al", "Al", "Al", "Al", "N", "N", "N", "N", "N", "N", "N", "N", "Al", "Al", "Al", "Al", "Al", "Al", "Al", "Al", "N", "N", "N", "N", "N", "N", "N", "N", "Al", "Al", "Al", "Al", "Al", "Al", "Al", "Al", "N", "N", "N", "N", "N", "N", "N", "N", "Al", "Al", "Al", "Al", "Al", "Al", "Al", "Al", "N", "N", "N", "N", "N", "N", "N", "N", "Al", "Al", "Al", "Al", "Al", "Al", "Al", "Al", "N", "N", "N", "N", "N", "N", "N", "N", "Zr", "Zr", "Zr", "Zr", "Zr", "Zr", "Zr", "Au", "Au", "Zr", "Zr", "Au", "Zr", "Zr", "Zr", "Zr", "Au", "Zr", "Zr", "Zr", "Au", "Zr", "Zr", "Zr", "Au", "Zr"], "cartesian_positions_angstrom": [[-0.959, 5.167, -15.013], [-4.04, 10.515, -15.07], [-1.307, 8.472, -14.935], [0.692, 2.289, -15.062], [-3.607, 7.145, -14.95], [1.42, 6.48, -13.098], [-1.45, 11.414, -13.003], [3.238, 3.419, -12.853], [-3.193, 9.06, -12.543], [-0.028, 3.649, -12.634], [1.538, 0.949, -12.566], [-1.664, 6.41, -12.427], [-0.026, 8.957, -12.323], [3.039, 5.373, -10.365], [-1.593, 13.37, -10.334], [-3.063, 10.674, -10.276], [0.02, 5.424, -10.285], [1.551, 2.702, -10.291], [-4.564, 8.047, -10.198], [1.472, 8.057, -10.197], [-1.526, 8.205, -10.103], [-4.653, 11.614, -9.807], [-1.585, 6.339, -9.766], [-0.036, 3.598, -9.771], [-1.515, 11.593, -9.7], [3.109, 3.582, -9.717], [1.547, 6.283, -9.634], [-3.096, 8.973, -9.507], [0.027, 8.999, -9.474], [-4.658, 11.647, -7.812], [-0.016, 3.585, -7.806], [-1.558, 6.282, -7.753], [3.11, 3.588, -7.79], [-1.546, 11.647, -7.75], [1.558, 6.27, -7.73], [-3.112, 8.974, -7.632], [0.01, 8.976, -7.605], [1.545, 2.686, -7.25], [-6.206, 10.76, -7.225], [-0.009, 5.372, -7.213], [-1.545, 2.68, -7.2], [-3.111, 10.789, -7.172], [-3.08, 5.37, -7.153], [-1.552, 8.051, -7.132], [-0.015, 10.776, -7.108], [-4.667, 8.082, -5.219], [-3.111, 10.78, -5.256], [1.57, 8.06, -5.242], [-1.552, 8.058, -5.228], [3.112, 5.372, -5.278], [0.0, 5.37, -5.276], [0.0, 0.006, -5.286], [1.549, 2.688, -5.298], [-1.561, 11.67, -4.68], [1.543, 0.904, -4.697], [0.008, 8.963, -4.686], [-3.102, 8.978, -4.685], [1.554, 6.263, -4.697], [-1.543, 6.267, -4.677], [3.101, 3.579, -4.708], [0.002, 3.581, -4.702], [-1.553, 11.656, -2.781], [1.553, 0.897, -2.781], [0.0, 8.966, -2.781], [-3.106, 8.966, -2.781], [1.553, 6.276, -2.781], [-1.553, 6.276, -2.781], [3.106, 3.586, -2.781], [0.0, 3.586, -2.781], [-4.659, 8.069, -2.193], [-3.106, 10.759, -2.193], [1.553, 8.069, -2.193], [-1.553, 8.069, -2.193], [3.106, 5.38, -2.193], [0.0, 5.38, -2.193], [0.0, 0.0, -2.193], [1.553, 2.69, -2.193], [-4.659, 8.069, -0.294], [-3.106, 10.759, -0.294], [1.553, 8.069, -0.294], [-1.553, 8.069, -0.294], [3.106, 5.38, -0.294], [0.0, 5.38, -0.294], [0.0, 0.0, -0.294], [1.553, 2.69, -0.294], [-1.553, 11.656, 0.294], [1.553, 0.897, 0.294], [0.0, 8.966, 0.294], [-3.106, 8.966, 0.294], [1.553, 6.276, 0.294], [-1.553, 6.276, 0.294], [3.106, 3.586, 0.294], [0.0, 3.586, 0.294], [-1.553, 11.656, 2.193], [1.553, 0.897, 2.193], [0.0, 8.966, 2.193], [-3.106, 8.966, 2.193], [1.553, 6.276, 2.193], [-1.553, 6.276, 2.193], [3.106, 3.586, 2.193], [0.0, 3.586, 2.193], [-4.659, 8.069, 2.781], [-3.106, 10.759, 2.781], [1.553, 8.069, 2.781], [-1.553, 8.069, 2.781], [3.106, 5.38, 2.781], [0.0, 5.38, 2.781], [0.0, 0.0, 2.781], [1.553, 2.69, 2.781], [-4.659, 8.065, 4.667], [-3.105, 10.755, 4.662], [1.555, 8.07, 4.666], [-1.554, 8.068, 4.664], [3.109, 5.384, 4.661], [0.001, 5.382, 4.664], [0.002, 0.001, 4.662], [1.554, 2.693, 4.66], [-1.557, 11.656, 5.279], [1.556, 0.902, 5.283], [-0.001, 8.956, 5.29], [-3.107, 8.961, 5.292], [1.555, 6.274, 5.294], [-1.549, 6.274, 5.298], [3.104, 3.593, 5.281], [0.001, 3.59, 5.299], [3.109, 3.6, 7.143], [-4.649, 11.66, 7.15], [-1.564, 11.65, 7.147], [1.559, 6.28, 7.161], [0.006, 3.597, 7.169], [-0.008, 8.95, 7.164], [-3.119, 8.951, 7.168], [-1.549, 6.283, 7.172], [-0.001, 0.016, 7.755], [-0.026, 10.739, 7.77], [1.564, 2.702, 7.8], [-3.112, 10.748, 7.794], [-3.091, 5.372, 7.799], [-1.546, 2.698, 7.814], [0.01, 5.388, 7.829], [-1.562, 8.065, 7.827], [0.012, 0.007, 9.594], [-0.083, 10.7, 9.628], [1.601, 2.719, 9.65], [-3.091, 10.703, 9.659], [-3.086, 5.39, 9.654], [-1.548, 2.706, 9.666], [0.026, 5.404, 9.689], [-1.59, 8.105, 9.707], [-1.58, 11.703, 10.267], [-4.64, 11.653, 10.321], [-3.224, 8.9, 10.306], [0.033, 8.917, 10.322], [0.032, 3.604, 10.372], [3.142, 3.601, 10.366], [1.582, 6.293, 10.408], [-1.559, 6.299, 10.404], [0.09, 1.792, 11.98], [-4.762, 9.769, 12.055], [-3.067, 12.42, 12.068], [-1.431, 4.518, 12.146], [-0.064, 7.174, 12.129], [-3.341, 7.209, 12.176], [1.66, 4.572, 12.274], [-1.77, 9.743, 12.777], [4.346, 3.124, 14.211], [-2.971, 5.289, 14.533], [1.701, 2.499, 14.794], [0.166, 5.281, 14.819], [-1.353, 7.873, 14.84], [-1.549, 11.24, 15.055], [-3.948, 9.976, 15.154], [-1.49, 2.866, 15.232], [-3.99, 7.185, 16.402], [-0.301, 0.785, 16.97], [-1.544, 5.605, 17.385], [0.766, 6.936, 17.363], [-3.518, 11.77, 17.47], [1.115, 3.68, 17.338], [-1.915, 8.96, 17.455], [-5.222, 9.302, 18.254], [-1.508, 2.86, 18.677], [-3.935, 7.038, 19.441]]}, "structure_relaxed_in_r2scan": {"lattice_angstrom": [[4.659, 2.69, 0.0], [-6.212, 10.759, 0.0], [-1.702, 5.123, 34.856]], "species": ["Zr", "Zr", "Zr", "Au", "Zr", "Zr", "Zr", "Zr", "Au", "Zr", "Zr", "Zr", "Au", "Al", "Al", "Al", "Al", "Al", "Al", "Al", "Al", "N", "N", "N", "N", "N", "N", "N", "N", "Al", "Al", "Al", "Al", "Al", "Al", "Al", "Al", "N", "N", "N", "N", "N", "N", "N", "N", "Al", "Al", "Al", "Al", "Al", "Al", "Al", "Al", "N", "N", "N", "N", "N", "N", "N", "N", "Al", "Al", "Al", "Al", "Al", "Al", "Al", "Al", "N", "N", "N", "N", "N", "N", "N", "N", "Al", "Al", "Al", "Al", "Al", "Al", "Al", "Al", "N", "N", "N", "N", "N", "N", "N", "N", "Al", "Al", "Al", "Al", "Al", "Al", "Al", "Al", "N", "N", "N", "N", "N", "N", "N", "N", "Al", "Al", "Al", "Al", "Al", "Al", "Al", "Al", "N", "N", "N", "N", "N", "N", "N", "N", "Al", "Al", "Al", "Al", "Al", "Al", "Al", "Al", "N", "N", "N", "N", "N", "N", "N", "N", "Al", "Al", "Al", "Al", "Al", "Al", "Al", "Al", "N", "N", "N", "N", "N", "N", "N", "N", "Zr", "Zr", "Zr", "Zr", "Zr", "Zr", "Zr", "Au", "Au", "Zr", "Zr", "Au", "Zr", "Zr", "Zr", "Zr", "Au", "Zr", "Zr", "Zr", "Au", "Zr", "Zr", "Zr", "Au", "Zr"], "cartesian_positions_angstrom": [[-0.937, 5.156, -15.07], [-4.017, 10.457, -15.07], [-1.317, 8.5, -14.994], [0.758, 2.29, -15.128], [-3.604, 7.097, -14.975], [1.451, 6.499, -13.192], [-1.469, 11.395, -13.027], [3.24, 3.296, -13.139], [-3.165, 9.0, -12.601], [0.027, 3.662, -12.756], [1.539, 0.93, -12.534], [-1.642, 6.439, -12.504], [0.006, 8.968, -12.388], [3.062, 5.357, -10.414], [-1.654, 13.396, -10.383], [-3.057, 10.699, -10.298], [0.026, 5.401, -10.334], [1.566, 2.728, -10.336], [-4.58, 8.067, -10.238], [1.502, 8.02, -10.258], [-1.532, 8.195, -10.156], [-4.668, 11.622, -9.816], [-1.573, 6.329, -9.756], [-0.023, 3.59, -9.742], [-1.525, 11.625, -9.681], [3.093, 3.59, -9.656], [1.553, 6.258, -9.631], [-3.096, 8.982, -9.532], [0.034, 8.993, -9.524], [-4.667, 11.649, -7.853], [-0.014, 3.58, -7.827], [-1.553, 6.281, -7.797], [3.103, 3.591, -7.788], [-1.545, 11.654, -7.775], [1.56, 6.266, -7.762], [-3.11, 8.978, -7.679], [0.013, 8.973, -7.673], [1.54, 2.678, -7.214], [-6.205, 10.762, -7.198], [-0.009, 5.371, -7.193], [-1.546, 2.687, -7.168], [-3.115, 10.792, -7.169], [-3.082, 5.375, -7.154], [-1.551, 8.055, -7.137], [-0.009, 10.77, -7.116], [-4.666, 8.076, -5.243], [-3.113, 10.779, -5.274], [1.568, 8.063, -5.265], [-1.552, 8.061, -5.252], [3.111, 5.379, -5.281], [-0.005, 5.373, -5.289], [0.001, 0.005, -5.294], [1.55, 2.684, -5.304], [-1.558, 11.665, -4.668], [1.545, 0.9, -4.676], [0.007, 8.962, -4.669], [-3.104, 8.976, -4.671], [1.549, 6.268, -4.679], [-1.547, 6.273, -4.663], [3.102, 3.584, -4.688], [0.006, 3.584, -4.681], [-1.553, 11.656, -2.781], [1.553, 0.897, -2.781], [0.0, 8.966, -2.781], [-3.106, 8.966, -2.781], [1.553, 6.276, -2.781], [-1.553, 6.276, -2.781], [3.106, 3.586, -2.781], [0.0, 3.586, -2.781], [-4.659, 8.069, -2.193], [-3.106, 10.759, -2.193], [1.553, 8.069, -2.193], [-1.553, 8.069, -2.193], [3.106, 5.38, -2.193], [0.0, 5.38, -2.193], [0.0, 0.0, -2.193], [1.553, 2.69, -2.193], [-4.659, 8.069, -0.294], [-3.106, 10.759, -0.294], [1.553, 8.069, -0.294], [-1.553, 8.069, -0.294], [3.106, 5.38, -0.294], [0.0, 5.38, -0.294], [0.0, 0.0, -0.294], [1.553, 2.69, -0.294], [-1.553, 11.656, 0.294], [1.553, 0.897, 0.294], [0.0, 8.966, 0.294], [-3.106, 8.966, 0.294], [1.553, 6.276, 0.294], [-1.553, 6.276, 0.294], [3.106, 3.586, 0.294], [0.0, 3.586, 0.294], [-1.553, 11.656, 2.193], [1.553, 0.897, 2.193], [0.0, 8.966, 2.193], [-3.106, 8.966, 2.193], [1.553, 6.276, 2.193], [-1.553, 6.276, 2.193], [3.106, 3.586, 2.193], [0.0, 3.586, 2.193], [-4.659, 8.069, 2.781], [-3.106, 10.759, 2.781], [1.553, 8.069, 2.781], [-1.553, 8.069, 2.781], [3.106, 5.38, 2.781], [0.0, 5.38, 2.781], [0.0, 0.0, 2.781], [1.553, 2.69, 2.781], [-4.662, 8.066, 4.682], [-3.106, 10.754, 4.676], [1.553, 8.07, 4.678], [-1.554, 8.068, 4.677], [3.108, 5.383, 4.672], [0.001, 5.382, 4.675], [0.002, 0.002, 4.676], [1.552, 2.692, 4.672], [-1.558, 11.659, 5.266], [1.557, 0.903, 5.268], [0.0, 8.956, 5.276], [-3.107, 8.96, 5.277], [1.555, 6.274, 5.275], [-1.55, 6.274, 5.279], [3.103, 3.593, 5.266], [-0.001, 3.591, 5.28], [3.108, 3.601, 7.153], [-4.65, 11.661, 7.161], [-1.567, 11.65, 7.161], [1.562, 6.283, 7.166], [0.006, 3.598, 7.174], [-0.008, 8.948, 7.176], [-3.119, 8.949, 7.181], [-1.545, 6.282, 7.176], [-0.003, 0.018, 7.724], [-0.028, 10.739, 7.734], [1.561, 2.704, 7.768], [-3.116, 10.747, 7.758], [-3.087, 5.374, 7.766], [-1.547, 2.701, 7.781], [0.015, 5.388, 7.792], [-1.561, 8.06, 7.79], [0.003, 0.009, 9.594], [-0.082, 10.7, 9.624], [1.596, 2.708, 9.65], [-3.094, 10.701, 9.659], [-3.081, 5.392, 9.653], [-1.546, 2.714, 9.664], [0.024, 5.406, 9.68], [-1.585, 8.098, 9.708], [-1.585, 11.704, 10.199], [-4.649, 11.652, 10.258], [-3.209, 8.897, 10.23], [0.035, 8.919, 10.253], [0.03, 3.607, 10.318], [3.13, 3.612, 10.299], [1.577, 6.295, 10.354], [-1.544, 6.284, 10.35], [0.08, 1.778, 11.943], [-4.761, 9.793, 11.999], [-3.059, 12.434, 12.05], [-1.428, 4.5, 12.114], [-0.026, 7.147, 12.104], [-3.364, 7.238, 12.172], [1.613, 4.547, 12.181], [-1.747, 9.739, 12.728], [4.421, 3.133, 14.195], [-2.991, 5.38, 14.515], [1.726, 2.596, 14.749], [0.17, 5.372, 14.786], [-1.352, 7.88, 14.774], [-1.438, 11.238, 14.982], [-3.888, 10.114, 15.076], [-1.503, 2.918, 15.143], [-3.914, 7.256, 16.354], [-0.311, 0.836, 16.908], [-1.487, 5.654, 17.372], [0.831, 7.005, 17.407], [-3.521, 11.827, 17.402], [1.119, 3.743, 17.286], [-1.874, 9.058, 17.412], [-5.225, 9.38, 18.103], [-1.487, 2.902, 18.603], [-3.875, 7.199, 19.356]]}}], "notes_on_the_results": {"notes": ["the relaxation of cell 1 stopped before it had settled, so those values aren't a fully relaxed interface's", "the search could add or remove atoms at the chemical potentials given, as if from a reservoir, and the interface energy includes what that gained; had the two crystals been their only source, with pure elements left over, the same cells would give 1.80 J/m², or less if those elements reacted in turn"]}, "run_times": ["structure search with the learned potential PET-MAD, 2 runs (165 to 183 atoms): 682 to 966 s each on 16 vCPUs (AMD EPYC).", "r²SCAN relaxation in our DFT code (183 atoms): 1,206 s on 16 vCPUs (AMD EPYC).", "r²SCAN single point in our DFT code (183 atoms): 497 s on 16 vCPUs (AMD EPYC)."]}